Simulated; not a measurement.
{"formula": "ThSi", "space_group": "Pnma", "property": "relaxed structure and ground state", "method": {"name": "vdW-DF2", "program": "VASP 6.6.1", "in_general": "The crystal is relaxed with density functional theory in VASP, a plane-wave PAW code, using vdW-DF2, a nonlocal van der Waals functional, with spin. DFT starts from a learned potential's guess (PET-MAD or PET-OMat) where that lies near the starting structure, and from the starting structure too where the guess goes far. A few collinear magnetic orders are tried wherever a moment survives, and the relaxation keeps the starting symmetry unless such an order lowers it. All this is at 0 K, for perfectly ordered crystals, without zero-point energy, spin–orbit coupling or a Hubbard U. VASP gives the energies, forces and stresses, and our own optimiser moves the atoms and the cell, with the stress corrected for the finite cutoff."}, "notes": ["Thorium has no stable isotope, so this crystal is radioactive."], "values": {"volume_Å3_per_atom": 26.62, "density_g_per_cm3": 8.11, "formation_energy_eV_per_atom": -0.509, "band_gap_eV": 0.0, "magnetic_order": "none"}, "structure": {"cell": {"a": 7.996, "b": 4.404, "c": 6.047}, "sites": [["Th", "4c", 0.1825, 0.25, 0.136], ["Si", "4c", 0.0449, 0.25, 0.6538]], "relaxed_in": "vdW-DF2", "starting_structure": "a measured one from the Crystallography Open Database", "before_relaxation": {"space_group": "Pnma", "cell": {"a": 7.88, "b": 4.15, "c": 5.89}, "sites": [["Th", "4c", 0.18, 0.25, 0.13], ["Si", "4c", 0.03, 0.25, 0.61]]}}, "measured": ["Measured at an unlisted temperature: a = 7.880 Å, b = 4.150 Å and c = 5.890 Å (Jacobson et al., Journal of the American Chemical Society 78, 4850, 1956; COD 4124657). The relaxed volume is 10.6% larger. In the measured cell, the relaxed fractional coordinates put every atom within 0.29 Å of its measured place. One Si atom's nearest neighbours in the measured crystal include Si at 2.49 Å, and in the relaxed one those two lie 2.97 Å apart."], "notes_on_the_results": {"notes": ["Relaxed ThSi: space group Pnma, 8 atoms in the primitive cell, 26.62 Å³ per atom, 8.11 g/cm³", "Neighbours: Th has 7 Si at 3.10 to 3.39 Å and 6 Th (4 at 3.89 and 2 at 4.01 Å). Si has 2 Si at 2.97 Å and 7 Th at 3.10 to 3.39 Å.", "Formation energy: −0.509 eV per atom, from fcc Th (space group Fm-3m) and Si (space group Fd-3m).", "Magnetism: no moments. No lower state came from starting with parallel spins.", "Band gap (vdW-DF2): none, so it is a metal. The density of states at the Fermi level, averaged over about 0.1 eV, is 0.45 per eV per atom."]}, "run_times": {"this_calculation": ["VASP, vdW-DF2 single point, 4 runs (8 atoms): from 33 s (45 k-points, spin-polarised, light settings) to 1.7 min (120 k-points, spin-polarised, light settings) on 16 vCPUs (AMD EPYC), summing to 3.9 min.", "The learned potential PET-OMat, finite-difference Hessian to precondition DFT's relaxation (8 atoms): 8 s on 4 vCPUs (Intel Xeon).", "VASP, vdW-DF2 relaxation (8 atoms, 96 k-points, 6 steps): 4.8 min on 16 vCPUs (Intel Xeon).", "VASP, vdW-DF2 single point with band energies (8 atoms, 210 k-points, bands at 123 k-points): 1.7 min on 16 vCPUs (AMD EPYC).", "Together these used 2.8 vCPU-hours."]}}